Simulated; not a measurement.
{"material": "amorphous Ga₀.₇Ba₀.₃O₁.₃₅ on 4H-SiC", "family": "amorphous insulators on GaN and silicon carbide", "design": {"channel": "4H-SiC", "host": "Ga", "guest": "Ba", "share": 0.3, "nitrogen": 0}, "what": "one cell of amorphous Ga₀.₇Ba₀.₃O₁.₃₅", "formula": "Ba14Ga34O65", "method": "Quenched from the melt with the learned potential PET-MAD, which also gave the vibrations, and relaxed with its cell in r²SCAN (our DFT code). The gap with vibrations is from one snapshot, so its difference from the gap at rest is noisy. A gap is at Γ. It passes over one filled level for every 20 anions, and up to as many empty ones that are spread over fewer than ten atoms. The optical permittivity is from r²SCAN in VASP.", "check_against_measurements": {"summary": "Barriers for holes were compared with 18 photoemission values from three groups, mostly of simple oxides on GaN. A change of insulator within one group's values was 0.63 eV off, against 1.03 eV for predicting no change, but among the metal oxides alone it was hardly better than predicting no change. Barriers for electrons failed the same check (1.6 eV off, no better than no change), and oxynitrides, the interface's own dipole and the other properties are unchecked.", "properties": {"barrier for holes": {"bar": "missed, with an error in a change of 0.63 eV, where 0.5 was allowed and predicting no change gives 1.03", "least_change_taken_as_resolved": "0.65 eV"}}, "failed": {"barrier for electrons": "an error in a change of 1.63 eV, against a bar of 0.50 and 1.60 for predicting no change"}}, "known_limit": "Against 12 measured cases on GaN and SiC, ten of this method's conduction edges were within about 0.8 eV, as often high as low. MgO's was about 3 eV too low, and that of an oxide of Al and Ti 1.5 eV too high. So a change in the barrier for electrons between insulators was no better than predicting none.", "caveats": ["By our own rule, a cell is partly crystallised if its cations' strongest Bragg peak is over half a perfect crystal's. Glassy ones have 0.15 to 0.4 of it, and some lie between.", "The hybrid's gaps of these glasses can miss those of real films by about 2 eV either way. Silica's is 9.9 eV against a measured 8.9 (Afanas'ev and Stesmans, 2000), and MgO's barriers on GaN are 2.3 eV for holes and 0.1 for electrons, against a measured 1.2 and 2.8 (Supardan and colleagues, 2019)."], "quench_ps": 14.4, "partly_crystallised": false, "density_g_cm3": 4.846, "optical_permittivity_zz": 3.126, "gap_ev": {"r2scan": 2.928, "hse06": 3.996, "dielectric_dependent_pbe0": 5.391, "dielectric_dependent_pbe0_with_vibrations": 5.106}, "cations": {"Ba": {"anions_around": 6.071, "median_bond_angstrom": 2.741}, "Ga": {"anions_around": 4.118, "median_bond_angstrom": 1.857}}, "largest_force_left_ev_angstrom": 0.046, "structure_from_learned_potential": {"lattice_angstrom": [[12.223, 0.0, 0.0], [0.0, 12.223, 0.0], [0.0, 0.0, 12.223]], "sites_fractional": [["Ga", 0.7372, 0.4353, 0.7866], ["Ba", 0.0503, 0.7469, 0.592], ["Ga", 0.9919, 0.307, 0.4203], ["O", 0.353, 0.8909, 0.275], ["O", 0.9238, 0.9598, 0.5637], ["O", 0.1355, 0.0345, 0.6157], ["Ga", 0.031, 0.9215, 0.2908], ["Ga", 0.2411, 0.7481, 0.8477], ["O", 0.452, 0.3535, 0.0355], ["Ga", 0.6606, 0.2211, 0.8969], ["O", 0.6609, 0.1093, 0.3797], ["O", 0.56, 0.7284, 0.4146], ["Ga", 0.286, 0.2389, 0.3736], ["Ga", 0.6974, 0.8051, 0.0622], ["Ga", 0.1755, 0.1841, 0.6011], ["O", 0.8375, 0.493, 0.8797], ["O", 0.7915, 0.5432, 0.1147], ["O", 0.9543, 0.3333, 0.6888], ["O", 0.1993, 0.8233, 0.7245], ["O", 0.9003, 0.1111, 0.7721], ["O", 0.3025, 0.1923, 0.519], ["O", 0.2248, 0.6129, 0.4897], ["Ga", 0.7886, 0.6269, 0.5763], ["O", 0.5913, 0.4607, 0.8222], ["Ga", 0.512, 0.5936, 0.3496], ["O", 0.0559, 0.4225, 0.4989], ["O", 0.6138, 0.3162, 0.4808], ["O", 0.9465, 0.0543, 0.3514], ["Ga", 0.843, 0.6032, 0.9811], ["Ga", 0.4327, 0.2178, 0.9754], ["O", 0.7599, 0.7272, 0.9518], ["O", 0.1862, 0.1355, 0.3255], ["O", 0.8596, 0.3672, 0.4639], ["Ga", 0.9233, 0.4391, 0.5892], ["Ba", 0.5759, 0.686, 0.8291], ["O", 0.0717, 0.016, 0.1781], ["O", 0.9931, 0.277, 0.2733], ["Ga", 0.5892, 0.9895, 0.6719], ["Ga", 0.1324, 0.6431, 0.0072], ["Ga", 0.1306, 0.9562, 0.7506], ["Ba", 0.883, 0.3403, 0.078], ["Ba", 0.2166, 0.72, 0.3022], ["Ga", 0.791, 0.058, 0.3227], ["O", 0.111, 0.0569, 0.8678], ["O", 0.2863, 0.1941, 0.9673], ["O", 0.5173, 0.2194, 0.8506], ["O", 0.666, 0.6805, 0.6438], ["Ba", 0.8307, 0.6931, 0.3002], ["O", 0.9859, 0.8915, 0.7704], ["O", 0.7575, 0.4556, 0.6372], ["Ga", 0.0508, 0.1404, 0.2621], ["Ba", 0.395, 0.7365, 0.0812], ["O", 0.1867, 0.7907, 0.986], ["O", 0.7879, 0.9116, 0.1155], ["O", 0.2968, 0.0153, 0.7715], ["Ba", 0.3256, 0.4383, 0.1812], ["Ba", 0.5622, 0.8932, 0.2876], ["O", 0.5392, 0.9657, 0.8169], ["Ga", 0.6457, 0.5719, 0.1462], ["Ga", 0.3508, 0.5784, 0.5744], ["O", 0.3928, 0.2204, 0.2726], ["Ba", 0.4561, 0.3073, 0.655], ["O", 0.5661, 0.1227, 0.612], ["O", 0.386, 0.7914, 0.8593], ["O", 0.8026, 0.1621, 0.5674], ["O", 0.4699, 0.9053, 0.627], ["O", 0.984, 0.6462, 0.0062], ["Ga", 0.4013, 0.9074, 0.7642], ["O", 0.3981, 0.6212, 0.2594], ["Ga", 0.8497, 0.2282, 0.6892], ["O", 0.0515, 0.1917, 0.506], ["Ga", 0.1993, 0.4594, 0.4894], ["Ba", 0.3188, 0.9735, 0.482], ["O", 0.7748, 0.1351, 0.1928], ["Ga", 0.666, 0.176, 0.5137], ["Ga", 0.2395, 0.1369, 0.8414], ["O", 0.5528, 0.5657, 0.0272], ["O", 0.2864, 0.4472, 0.6157], ["Ga", 0.0313, 0.0366, 0.4934], ["O", 0.7675, 0.9145, 0.371], ["Ba", 0.5878, 0.2654, 0.24], ["Ba", 0.1058, 0.4196, 0.8048], ["O", 0.2095, 0.5971, 0.123], ["Ba", 0.9903, 0.8731, 0.0129], ["O", 0.2129, 0.2401, 0.7338], ["Ga", 0.7905, 0.0539, 0.0684], ["O", 0.4819, 0.0942, 0.0507], ["O", 0.4801, 0.5411, 0.4923], ["O", 0.8481, 0.7525, 0.5108], ["O", 0.0081, 0.7884, 0.2402], ["Ga", 0.8797, 0.9769, 0.7089], ["O", 0.9218, 0.0824, 0.0108], ["O", 0.6933, 0.0819, 0.9527], ["Ga", 0.5656, 0.4263, 0.968], ["O", 0.6752, 0.3234, 0.0089], ["O", 0.1067, 0.9191, 0.4228], ["O", 0.5936, 0.4945, 0.2645], ["O", 0.9295, 0.5833, 0.6227], ["Ga", 0.7162, 0.4211, 0.4887], ["O", 0.0159, 0.2846, 0.9307], ["O", 0.1912, 0.6071, 0.8673], ["Ba", 0.2923, 0.0539, 0.1556], ["O", 0.6495, 0.7217, 0.1807], ["O", 0.7345, 0.9358, 0.6537], ["Ga", 0.796, 0.8901, 0.5153], ["O", 0.244, 0.3835, 0.3704], ["O", 0.7435, 0.2803, 0.7865], ["O", 0.7369, 0.5611, 0.4473], ["Ga", 0.5606, 0.0034, 0.9614], ["O", 0.5646, 0.8716, 0.0325], ["Ga", 0.5467, 0.6769, 0.5547], ["Ga", 0.9883, 0.1459, 0.8954], ["O", 0.4287, 0.6765, 0.652]]}, "structure_after_r2scan": {"lattice_angstrom": [[12.221, 0.034, -0.108], [0.034, 12.359, 0.07], [-0.108, 0.07, 12.101]], "sites_fractional": [["Ga", 0.7359, 0.4357, 0.7854], ["Ba", 0.0499, 0.7484, 0.5916], ["Ga", 0.9881, 0.3029, 0.4174], ["O", 0.3508, 0.8908, 0.2742], ["O", 0.9207, 0.9598, 0.5659], ["O", 0.134, 0.0354, 0.6196], ["Ga", 0.0293, 0.9194, 0.2937], ["Ga", 0.2417, 0.7486, 0.8467], ["O", 0.4512, 0.3563, 0.0319], ["Ga", 0.6606, 0.2221, 0.8968], ["O", 0.6589, 0.1053, 0.3871], ["O", 0.5583, 0.725, 0.4119], ["Ga", 0.2854, 0.2372, 0.3707], ["Ga", 0.6983, 0.8075, 0.0614], ["Ga", 0.1754, 0.182, 0.5993], ["O", 0.8325, 0.4961, 0.8818], ["O", 0.7963, 0.5464, 0.1158], ["O", 0.9586, 0.3334, 0.6882], ["O", 0.196, 0.8254, 0.7243], ["O", 0.9007, 0.113, 0.7776], ["O", 0.3015, 0.1891, 0.5176], ["O", 0.2229, 0.6088, 0.4839], ["Ga", 0.7895, 0.6232, 0.5783], ["O", 0.5896, 0.4586, 0.8188], ["Ga", 0.5152, 0.5912, 0.3464], ["O", 0.0569, 0.4168, 0.4933], ["O", 0.6156, 0.3161, 0.4784], ["O", 0.9436, 0.0506, 0.3504], ["Ga", 0.8422, 0.6076, 0.9798], ["Ga", 0.434, 0.2207, 0.976], ["O", 0.7519, 0.7264, 0.9499], ["O", 0.1843, 0.1367, 0.3206], ["O", 0.8587, 0.37, 0.4574], ["Ga", 0.9262, 0.437, 0.5847], ["Ba", 0.5733, 0.6814, 0.8277], ["O", 0.0712, 0.0107, 0.1794], ["O", 0.9875, 0.271, 0.2696], ["Ga", 0.5882, 0.9931, 0.6764], ["Ga", 0.1298, 0.6446, 0.0041], ["Ga", 0.1308, 0.9577, 0.7559], ["Ba", 0.8847, 0.3421, 0.0722], ["Ba", 0.2169, 0.7174, 0.2965], ["Ga", 0.7868, 0.0541, 0.3275], ["O", 0.1106, 0.0592, 0.8742], ["O", 0.2874, 0.1977, 0.9685], ["O", 0.5167, 0.2191, 0.8501], ["O", 0.6665, 0.6742, 0.6459], ["Ba", 0.8314, 0.6929, 0.3035], ["O", 0.9862, 0.8967, 0.7763], ["O", 0.7604, 0.4547, 0.6357], ["Ga", 0.0467, 0.1359, 0.2591], ["Ba", 0.3997, 0.7346, 0.0791], ["O", 0.1893, 0.789, 0.9868], ["O", 0.7977, 0.9097, 0.1045], ["O", 0.2932, 0.0106, 0.7845], ["Ba", 0.3257, 0.4383, 0.1787], ["Ba", 0.5594, 0.8922, 0.2882], ["O", 0.5383, 0.9664, 0.8216], ["Ga", 0.6503, 0.5725, 0.1453], ["Ga", 0.3508, 0.5767, 0.5697], ["O", 0.3915, 0.2177, 0.2702], ["Ba", 0.456, 0.3067, 0.6512], ["O", 0.572, 0.1279, 0.62], ["O", 0.3872, 0.7897, 0.8579], ["O", 0.8077, 0.1671, 0.5686], ["O", 0.4667, 0.9137, 0.6281], ["O", 0.9816, 0.6573, 0.9978], ["Ga", 0.4017, 0.9092, 0.7668], ["O", 0.3996, 0.6191, 0.2548], ["Ga", 0.8529, 0.2314, 0.6931], ["O", 0.0495, 0.1888, 0.5042], ["Ga", 0.199, 0.4567, 0.4861], ["Ba", 0.3137, 0.9717, 0.4772], ["O", 0.7622, 0.1257, 0.1956], ["Ga", 0.6686, 0.1779, 0.5175], ["Ga", 0.239, 0.1369, 0.8441], ["O", 0.5557, 0.5642, 0.0251], ["O", 0.2867, 0.4478, 0.6158], ["Ga", 0.028, 0.0358, 0.4964], ["O", 0.7644, 0.9112, 0.3729], ["Ba", 0.5877, 0.2625, 0.2395], ["Ba", 0.1167, 0.4174, 0.8009], ["O", 0.2031, 0.5923, 0.1223], ["Ba", 0.9941, 0.8782, 0.0097], ["O", 0.2156, 0.2375, 0.7324], ["Ga", 0.7927, 0.0547, 0.0692], ["O", 0.4846, 0.0989, 0.0544], ["O", 0.4808, 0.5376, 0.4903], ["O", 0.8452, 0.752, 0.5175], ["O", 0.0086, 0.7859, 0.2479], ["Ga", 0.8791, 0.9815, 0.7115], ["O", 0.9226, 0.1035, 0.0238], ["O", 0.6947, 0.0829, 0.9512], ["Ga", 0.5666, 0.4262, 0.9671], ["O", 0.6745, 0.3223, 0.0104], ["O", 0.1047, 0.9192, 0.4282], ["O", 0.5974, 0.494, 0.2631], ["O", 0.9342, 0.5797, 0.6161], ["Ga", 0.7151, 0.4222, 0.4852], ["O", 0.0235, 0.2885, 0.9292], ["O", 0.1921, 0.6087, 0.8656], ["Ba", 0.2909, 0.0552, 0.1523], ["O", 0.6514, 0.7213, 0.1791], ["O", 0.733, 0.9382, 0.6572], ["Ga", 0.793, 0.8881, 0.52], ["O", 0.2479, 0.3818, 0.3689], ["O", 0.747, 0.2826, 0.79], ["O", 0.7335, 0.5626, 0.4469], ["Ga", 0.5615, 0.0079, 0.9658], ["O", 0.5654, 0.8788, 0.0422], ["Ga", 0.5484, 0.6703, 0.5525], ["Ga", 0.9911, 0.1508, 0.9007], ["O", 0.4275, 0.6773, 0.6449]]}, "run_times": ["r²SCAN and HSE06 on the channel's crystal in our DFT code (8 atoms): 8 s on 16 vCPUs (Intel Xeon).", "melt, quench and vibrations of the glass with PET-MAD, 6 runs (113 atoms): 2,467 to 2,678 s each on 4 vCPUs (AMD EPYC).", "r²SCAN relaxation of the glass in our DFT code, 6 runs (113 atoms): 236 to 598 s each on 16 vCPUs (AMD EPYC, Intel Xeon).", "levels of the glass in our DFT code, once with HSE06 and twice with dielectric-dependent PBE0, 6 runs (113 atoms): 511 to 1,018 s each on 16 vCPUs (AMD EPYC, Intel Xeon).", "melt and quench of the insulator on the channel with PET-MAD, 10 runs (281 atoms): 653 to 2,136 s each on 16 vCPUs (AMD EPYC, Intel Xeon).", "r²SCAN relaxation of the stack in our DFT code, 10 runs (377 atoms): 212 to 512 s each on 16 vCPUs (Intel Xeon)."]}